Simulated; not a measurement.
{"formula": "NiPt(CN)6", "space_group": "Fm-3m", "property": "altermagnetism and spin splitting", "method": {"name": "r²SCAN", "program": "dft", "known_error": "Its classing of a given order agreed with a second analysis for all 137 antiferromagnets in our tests, so it is as sure as the calculated order and structure."}, "notes": ["In the calculated order, spins are opposed in half of the Ni–Ni pairs at 7.36 Å and in all at 10.40 Å. The real crystal's pattern can be another.", "The values leave out spin–orbit coupling.", "The remaining notes are on the crystal's structure and ground state.", "r²SCAN can choose the wrong magnetic order, or give one to a crystal that really has none."], "caution": "The crystal's structure or ground state is in some doubt; see the notes after the results.", "values": {"is_altermagnet": false, "largest_spin_moment_within_a_sphere_μB": 1.69}, "structure": {"cell": {"a": 10.404}, "sites": [["Ni", "4a", 0, 0, 0], ["Pt", "4b", 0.5, 0.5, 0.5], ["C", "24e", 0.3068, 0, 0], ["N", "24e", 0.1963, 0, 0]], "relaxed_in": "r²SCAN", "starting_structure": "a calculated one from the Materials Cloud three-dimensional crystals database, as copied in the data set Massive Atomic Diversity"}, "ground_state": {"method": "r²SCAN", "program": "dft", "energy_above_hull_meV_per_atom": 349, "magnetic_order": "antiferromagnetic"}, "notes_on_the_results": {"notes": ["It isn't an altermagnet, since a translation takes one spin's atoms to the other's, which makes the two spins' bands the same at every k-point. None of the orders that were searched is one.", "The remaining notes are on the crystal's structure and ground state.", "The spins lie 7.4 Å or more apart and hardly couple, so they would be paramagnetic at all but the lowest temperatures.", "Without a U, the gap in r²SCAN of a compound with moments on an open d shell can be several times too narrow."]}}